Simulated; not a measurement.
{"formula": "CdThBr6", "space_group": "R-3", "property": "band gap", "method": {"name": "HSE06, without phonons or spin–orbit coupling, but for the values that name the coupling", "program": "dft"}, "notes": ["HSE06's band edges were sought on its k-mesh, at points where the ground state's bands lie at or near their edges, and where its own levels pointed to a narrower gap. So a place that symmetry doesn't fix is usually taken from those bands, and is only rough.", "The change that spin–orbit coupling makes to the gap is from HSE06 made self-consistent with it.", "Coordinates of k are in the reciprocal axes of the conventional cell."], "structure": {"cell": {"a": 6.838, "c": 19.211}, "sites": [["Cd", "3a", 0, 0, 0], ["Th", "3b", 0, 0, 0.5], ["Br", "18f", 0.0046, 0.3276, 0.7485]], "relaxed_in": "r²SCAN+rVV10", "starting_structure": "a calculated one from the Alexandria database"}, "values": {"band_gap_eV": 4.1, "gap_type": "indirect", "valence_top_at": "near k = (0.26, −0.14, 0.05)", "conduction_bottom_at": "zone-boundary point k = (0, 0.5, 1)", "least_direct_gap_eV": 4.14, "least_direct_gap_at": "zone-boundary point k = (0, 0.5, 1)", "band_gap_with_spin_orbit_eV": 4.02, "least_direct_gap_with_spin_orbit_eV": 4.08}, "ground_state": {"method": "r²SCAN+rVV10", "program": "dft", "energy_above_hull_meV_per_atom": 68, "band_gap_eV": 3.5, "band_gap_with_spin_orbit_eV": 3.44, "magnetic_order": "none"}, "notes_on_the_results": {"on_the_method": {"known_error": "In our tests on ten ionic halides to which it gave 4 to 6 eV, HSE06 was 1.1 to 2.6 eV narrower than the measured band gap."}}, "run_times": {"this_property": ["HSE06 single point with band energies, 2 runs (8 atoms): 5 s (16 k-points, bands at 1 k-point) and 9 s (25 k-points, bands at 4 k-points) on 16 vCPUs (Intel Xeon).", "HSE06+SOC single point with band energies (8 atoms, 16 k-points, bands at 1 k-point): 47 s on 16 vCPUs (Intel Xeon).", "Together these used 16 vCPU-minutes."]}}